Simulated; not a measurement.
{"formula": "CuRh2O4", "space_group": "Fd-3m", "property": "magnetic ground state among collinear orders", "method": {"name": "r²SCAN+U (U = 3 eV on Cu)", "program": "dft", "known_error": "It can choose the wrong order, or give one to a crystal that really has none, and on three antiferromagnets of divalent Cu in our tests, r²SCAN with a U made the strongest coupling 1.3 to 1.9 times the measured one. Its competing phases and elements may have used one too. Put on one zero, their energies agreed within 0.13 meV per atom in nine of ten, but about one magnetic run in fifty ended in another state."}, "notes": ["The moments are spins alone, and a site's is that within a sphere whose radius is about 0.4 of its atom's shortest bond.", "A measured crystal that otherwise matches it is reported with a distortion to a lower symmetry, which the calculated one lacks.", "A real form can lie above another if it is made at high pressure or temperature. DFT can also misrank two forms, as r²SCAN puts rutile above anatase, and hcp Co above bcc."], "caution": "Some of these results are doubtful; see the notes after them.", "structure": {"origin_choice": 2, "cell": {"a": 8.531}, "sites": [["Cu", "8a", 0.125, 0.125, 0.125], ["Rh", "16d", 0.5, 0.5, 0.5], ["O", "32e", 0.2626, 0.2626, 0.2626]], "relaxed_in": "r²SCAN+U (U = 3 eV on Cu)", "starting_structure": "a calculated one from the Materials Project"}, "values": {"magnetic_order": "ferromagnetic", "kind_of_order_is_decided_in_this_method": false, "net_moment_μB_per_formula_unit": 1.0, "magnetisation_T": 0.15, "site_moments_μB": {"Cu": 0.24, "Rh": 0.18, "O": 0.08}, "spin_polarisation_at_fermi_level_percent": -97, "whole_band_gap_of_the_insulating_spin_eV": 1.7, "list_of_orders": [{"order": "parallel spins", "energy_meV_per_magnetic_atom": 0}, {"order": "spins opposed in half of the Cu–Cu pairs at 3.69 Å (no moment on Rh)", "energy_meV_per_magnetic_atom": 13.1}, {"order": "no moments", "energy_meV_per_magnetic_atom": 15.0}]}, "measured": ["The measured magnetic order of its Cu atoms is antiferromagnetic, helical, k = (0, 0, 0.79), at 4 K, by neutron diffraction, on a powder, for the crystal whose published structure has space group I4_1/amd (Ge et al., arXiv:1706.05881, 2017).", "The measured ordered moment of its Cu atoms is 0.56 μB, reduced by quantum fluctuations, at 4 K, by neutron diffraction, on a powder, for the crystal whose published structure has space group I4_1/amd (Ge et al., arXiv:1706.05881, 2017).", "A real order can be non-collinear, or repeat over a longer distance than any of the few arrangements that are calculated.", "An ordered moment that is measured by neutrons includes the orbital part, and in an antiferromagnet is lowered by zero-point fluctuations of the spins, while a calculated one is the spin within a sphere.", "Measured on CuRh2O4 (tetragonally distorted spinel, I41/amd): ordered moment 0.56 μB (powder, for Cu, 4 K, neutron scattering)."], "ground_state": {"method": "r²SCAN+U", "program": "dft", "energy_above_hull_meV_per_atom": 36}, "notes_on_the_results": {"notes": ["By their coarse meshes of k-points, the list's energies can be several meV off.", "The polarisation is averaged over about 0.1 eV, and is negative since it favours the minority spin.", "Another structure of this formula, one built by analogy with a form of NaRh₂O₄, in space group Pnma, lies 25 meV per atom below the crystal.", "The magnetic order is undecided, since the lowest states are too close to rank with confidence. One of them has opposed spins and no net moment, and the values are for another.", "This is the lowest state found from eight collinear starts. The list's distances and energies, per Cu or Rh atom, are from rougher runs with fewer k-points, on the structure relaxed from parallel spins. With the two compared states relaxed and with the full k-points, the best other state lies 1.9 meV per Cu or Rh atom higher.", "The Cu and Rh ions lie on a symmetry axis and, by a rough count from the net moment, may have their d level partly filled, and no run started from a Jahn–Teller distortion that alternates from ion to ion. So r²SCAN+U could have missed a gap that needs such a distortion, or an order of the orbitals or charges.", "The electrons with a U may settle in several states, and this is the lowest that a search found in this cell.", "It is a half-metal, with its gap in the majority spin.", "The crystal comes out as a metal with its U, which suits insulators: a U favours moments, and an order of charges or orbitals that would open a gap can be missed."]}}